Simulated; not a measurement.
{"formula": "Cs3CmSb2O6", "space_group": "P-3m1", "property": "band gap", "method": {"name": "HSE06, without phonons or spin–orbit coupling, but for the values that name the coupling", "program": "dft", "known_error": "We have no test on such magnets, and in our tests on four magnetic dioxides of actinides HSE06 missed the measured gap by 0.3 eV on average."}, "notes": ["Whether the gap is direct is judged in the zone of the magnetic cell, which is twice as large as the crystal's primitive cell and folds its bands.", "That is with the moments along c, and is only an estimate, since a magnet's band edges may be other states in the two methods.", "The remaining notes are on the crystal's structure and ground state.", "Nearly all the compounds of Cm from which the hull is built are copies of like elements' compounds, so a missing competing phase is likelier than usual.", "r²SCAN can choose the wrong magnetic order, or give one to a crystal that really has none."], "values": {"band_gap_eV": 3.65, "gap_type": "indirect", "least_direct_gap_eV": 3.72, "band_gap_with_spin_orbit_eV": 3.3}, "structure": {"cell": {"a": 6.336, "c": 7.919}, "sites": [["Cs", "1a", 0, 0, 0], ["Cs", "2d", "1/3", "2/3", 0.3294], ["Cm", "1b", 0, 0, 0.5], ["Sb", "2d", "1/3", "2/3", 0.7863], ["O", "6i", 0.1762, 0.8238, 0.6727]], "relaxed_in": "r²SCAN", "starting_structure": "a guess, made by putting other elements into another crystal's structure, with its cell estimated from like compounds, by learned potentials and a fit to DFT's volumes"}, "ground_state": {"method": "r²SCAN", "program": "dft", "energy_above_hull_meV_per_atom": 0, "band_gap_eV": 2.8, "band_gap_with_spin_orbit_eV": 2.45, "magnetic_order": "antiferromagnetic"}, "notes_on_the_results": {"notes": ["The gap with spin–orbit coupling is HSE06's, less the 0.35 eV that the coupling takes from the gap in r²SCAN on this structure."]}, "run_times": {"this_property": ["HSE06 single point with band energies (24 atoms, 16 k-points, bands at 5 k-points, spin-polarised): 10 min on 16 vCPUs (Intel Xeon)."]}}